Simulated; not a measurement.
{"subject": "Diffusion of one Fe adatom at a B step (with a triangular microfacet) of Zn(0001)", "series": ["Adatoms at a B step (with a triangular microfacet) of Zn(0001), in which the adatom changes", "Fe adatoms at a B step (with a triangular microfacet) of metals' close-packed faces, in which the substrate's metal changes"], "substrate": "The cell has Zn₁₀₈ and one adatom, in 7.78 × 18.63 Å at 90°, and is 25.9 Å high. It was cut from the hcp crystal (a = 2.594 Å in r²SCAN+rVV10, and r²SCAN+rVV10's c/a of 1.881), with close-packed rows along x, and its lowest 54 atoms are held. The slab is the vicinal (1 0 -1 8) face, whose straight steps have no kinks and lie only four or five rows apart. The clean slab was relaxed in each semilocal method, also from one random shake, which found nothing lower by over 0.02 eV. No other reconstruction was tried, whatever the real face does.", "method": {"r²SCAN+rVV10": "Plane-wave PAW in the DFT code, with a cutoff of 510 eV (the middle of a smooth one), 4 × 2 k-points shifted off Γ, Gaussian smearing of 0.15 eV extrapolated to zero, and a dipole correction. Spin is collinear, with a free moment. Each site and saddle is converged to 0.03 eV/Å on DFT's own forces, and each saddle's DFT curvature along its path is negative or nearly zero, unless a doubt says otherwise. Forces had an SCF tolerance of 1e-6 eV an atom, which is looser than the default. Each energy had the default, and the program's search for lower electronic states.", "PBEsol": "Converged in the same way at its own lattice constant (+0.1%), with a cutoff of 420 eV. r²SCAN+rVV10's points didn't give its barriers, so it had a search of its own, from those paths.", "RPBE": "Converged in the same way at its own lattice constant (+3.2%), with a cutoff of 420 eV. r²SCAN+rVV10's points didn't give its barriers, so it had a search of its own, from those paths.", "search": "The learned potential PET-OMat-S v1.0.0 and then PET-OMAD-S v1.0.0, corrected to this case's 31 r²SCAN+rVV10 points, proposed the structures. From 18 unlike places it found 1 site and traced 1 path between sites. Exchange with the surface's atoms isn't covered. Every energy here is DFT's, but which sites a saddle joins, and the stability of each point in other directions, rest on that corrected potential.", "left_out": "The energies have no zero-point or thermal part, and no spin–orbit coupling. The cell is neutral, and the surface has no defects but those named."}, "known_errors": ["Against 5 measured barriers along steps, r²SCAN+rVV10's median error is 35% (0.27 eV), and against 10 measured Ehrlich–Schwoebel barriers it is 0.15 eV (120% of their mean size), with 0.68 eV the worst. PBEsol's are 39% and 136%, and RPBE's 30% and 98%. Always guessing the median measured value would err by 18% and 0.05 eV (44%), so both miss our marks. It was noticed afterwards that one measured descent probably counts from a trap at the step's brink. Counted so, r²SCAN+rVV10's median error falls to 0.10 eV (85%), which still misses. Real steps have kinks, at which descent can be easier. On flat faces, mostly of metals, r²SCAN+rVV10's barriers have a median error of 26% against 87 measurements, which misses our mark of 20%.", "Against 26 measured adsorption energies of metal atoms, nearly all on metals, r²SCAN+rVV10's median error is 26% (0.53 eV; always guessing the measured median gives 15%), and it binds too strongly in 21. That misses our mark of 10%.", "A harder search from other starts, begun on another potential, was made for 7 random cases of this sort (1 slower one had not ended, and may do worse). It changed none of 27 barriers by over 0.03 eV, and 1 more had a value in only one of the searches. Rearranged structures are only met by chance, and it met one over 0.1 eV below the usual search's lowest in none of those cases.", "In 4 random cases at steps, one more layer with a finer k-mesh and more vacuum changed barriers by a mean of 0.02 eV (4% of their mean size) and at most 0.05 eV, and adsorption energies by a mean of 0.01 eV (1% or less of their mean size) and at most 0.01 eV. It changed one case's Ehrlich–Schwoebel barriers by more, from +0.09 to -0.06 eV by a hop, and from -0.07 to -0.16 by exchange. Wider terraces weren't tried. "], "meanings": "An adsorption energy is from the clean slab and the free atom, and is negative where the atom binds. The terrace's hop runs along the step, between the first and second rows behind the edge's own. A barrier for descending counts from the lowest site at the brink, or from the terrace's if the brink has none. An Ehrlich–Schwoebel barrier is the descent's saddle less that of the terrace's hop. In an exchange the adatom takes the place of an atom of the edge, and pushes it out to the step's foot. Exchange on the terrace and along the foot isn't covered, though on some (100) faces it is the terrace's easier move.", "doubts": ["Some of these results are doubtful; see the notes after them."], "energies_eV": {"barrier for hopping along the step's foot": {"PBEsol": 0.224, "RPBE": 0.3}, "adsorption energy at the step's foot": {"r²SCAN+rVV10": -3.46, "PBEsol": -3.909, "RPBE": -2.898}, "adsorption energy in the rearranged structure": {"r²SCAN+rVV10": -3.618}}, "not_found": ["r²SCAN+rVV10 has no barrier for hopping on the terrace, as its search found no stable site or no path for that.", "PBEsol has no barrier for hopping on the terrace, as its search found no stable site or no path for that.", "RPBE has no barrier for hopping on the terrace, as its search found no stable site or no path for that.", "r²SCAN+rVV10 has no barrier for hopping along the step's foot, as it didn't converge on a saddle at the top of the path.", "r²SCAN+rVV10 has no barrier for descending by a hop, as its search found no stable site or no path for that.", "PBEsol has no barrier for descending by a hop, as the paths that were tried lead down into a rearranged structure.", "RPBE has no barrier for descending by a hop, as its search found no stable site or no path for that."], "agreement_between_methods": ["The barrier for hopping along the step's foot spans 0.076 eV among these 2 methods, or 29% of their mean size.", "The adsorption energy at the step's foot spans 1.011 eV among these 3 methods, or 30% of their mean size.", "They agree on the sign of each energy that more than one of them gives."], "sites_and_saddles_in_r²SCAN+rVV10": {"site at the step's foot": {"nearest_neighbours_A": "1 Zn at 2.41, 2 Zn at 2.50, 1 Zn at 2.53, 1 Zn at 2.54", "distance_beyond_the_edge's_row_A": 1.96, "height_over_the_edge's_row_A": -0.48, "most_displaced_atom_of_the_slab": "Zn, by 0.44 Å", "adatom's_Bader_charge_e": 0.23, "adatom's_Hirshfeld_moment_muB": 3.08, "cell's_moment_muB": 2.97, "change_in_the_work_function_eV": -0.07, "atoms_around_the_adatom_A": "Fe 0.00 0.00 0.00; Zn -0.01 -0.65 -2.32; Zn -1.30 -2.14 0.11; Zn 1.29 -2.14 0.12; Zn 1.31 1.59 -1.48; Zn -1.32 1.58 -1.48; Zn 2.56 -0.63 -1.59; Zn -2.58 -0.63 -1.60; Zn -0.01 3.66 -0.83; Zn 1.32 -2.84 -2.64; Zn -1.32 -2.84 -2.64"}, "rearranged structure": {"nearest_neighbours_A": "1 Zn at 2.44, 1 Zn at 2.46, 2 Zn at 2.51, 1 Zn at 2.57, 1 Zn at 2.58, 1 Zn at 2.68, 1 Zn at 2.79, 1 Zn at 2.87", "distance_beyond_the_edge's_row_A": 2.15, "height_over_the_edge's_row_A": -0.52, "most_displaced_atom_of_the_slab": "Zn, by 2.03 Å, with its neighbours 1 Zn at 2.45, 1 Zn at 2.52, 1 Zn at 2.53, 1 Fe at 2.57, 1 Zn at 2.63, 1 Zn at 2.64, 1 Zn at 2.86 Å", "adatom's_Bader_charge_e": 0.16, "adatom's_Hirshfeld_moment_muB": 2.77, "cell's_moment_muB": 2.41, "change_in_the_work_function_eV": 0.01, "atoms_around_the_adatom_A": "Fe 0.00 0.00 0.00; Zn 0.79 -2.31 0.06; Zn 0.32 1.44 -1.97; Zn -1.22 2.20 0.02; Zn -1.05 -0.78 -2.15; Zn -2.56 0.05 0.13; Zn 2.57 0.04 0.10; Zn 1.47 2.24 0.19; Zn 1.57 -0.85 -2.14; Zn -1.77 -2.26 0.06; Zn 0.37 -3.07 -2.65; Zn 3.39 -2.30 0.07"}}, "clean_surface": {"work_function_eV": {"r²SCAN+rVV10": 4.28, "PBEsol": 4.26, "RPBE": 3.95}}, "free_atom": {"moment_muB": {"r²SCAN+rVV10": 4.0, "PBEsol": 4.0, "RPBE": 4.0}}, "notes_on_the_results": {"doubts": ["r²SCAN+rVV10 converged on a lower minimum than the one given, which the search's last paths don't include, so it may have missed a lower site.", "The search met a structure in which the atom has gone beneath the surface, or displaced or reacted with its atoms, and which is 0.16 eV lower in r²SCAN+rVV10, 0.50 eV lower in PBEsol and 0.39 eV lower in RPBE. So any barriers are those of a metastable adatom, and the barrier to that structure, which wasn't calculated, may be lower.", "In PBEsol a path between sites leads down into a rearranged structure, on the corrected potential. It wasn't counted as a hop, so the atom may well sink or react before it hops, and no rates are given.", "At the rearranged structure an atom far from the adatom has moved by 1.4 Å, so its energy probably depends on the cell's size."]}, "run_times": ["r²SCAN+rVV10 relaxation of a bulk metal in the DFT code (2 atoms): 10 s on 8 vCPUs (AMD EPYC).", "r²SCAN+rVV10 relaxation of a clean slab (108 atoms): 412 s on 16 vCPUs (AMD EPYC).", "search for sites and paths on the learned potential PET-OMat-S v1.0.0 (109 atoms): 211 s on 8 vCPUs (Intel Xeon).", "r²SCAN+rVV10 single points that steer the search in the DFT code, 4 runs (109 atoms): 24 to 27 s each on one H100.", "search for sites and paths on the learned potential PET-OMAD-S v1.0.0, corrected to the DFT points so far, 6 runs (109 atoms): 70 to 536 s each on 8 vCPUs (AMD EPYC, Intel Xeon).", "r²SCAN+rVV10 points that settle a minimum, and its search for lower states, in the DFT code, 3 runs (109 atoms): 43 to 104 s each on one H100.", "r²SCAN+rVV10 points that settle a saddle, and its search for lower states, in the DFT code, 2 runs (109 atoms): 115 to 116 s each on one H100.", "r²SCAN+rVV10 single point of a clean slab, with the search for lower states, in the DFT code (108 atoms): 24 s on one H100.", "r²SCAN+rVV10 states of a free atom in the DFT code (1 atoms): 74 s on 8 vCPUs (AMD EPYC).", "PBEsol relaxation of a bulk metal in the DFT code (2 atoms): 8 s on 8 vCPUs (AMD EPYC).", "PBEsol relaxation of a clean slab, 2 runs (108 atoms): 30 to 215 s each on 16 vCPUs (AMD EPYC).", "PBEsol single point of a clean slab, with the search for lower states, in the DFT code (108 atoms): 244 s on 16 vCPUs (AMD EPYC).", "PBEsol states of a free atom in the DFT code (1 atoms): 20 s on 8 vCPUs (AMD EPYC).", "PBEsol points that settle a minimum, and its search for lower states, in the DFT code, 2 runs (109 atoms): 36 to 61 s each on one H100.", "search for sites and paths on the learned potential PET-OMat-S v1.0.0, corrected to the DFT points so far, 4 runs (109 atoms): 156 to 498 s each on 8 vCPUs (AMD EPYC, Intel Xeon).", "PBEsol single points that steer the search in the DFT code, 2 runs (109 atoms): 12 to 16 s each on one H100.", "PBEsol points that settle a saddle, and its search for lower states, in the DFT code (109 atoms): 43 s on one H100.", "RPBE relaxation of a bulk metal in the DFT code (2 atoms): 8 s on 8 vCPUs (AMD EPYC).", "RPBE relaxation of a clean slab, 2 runs (108 atoms): 67 to 287 s each on 16 vCPUs (AMD EPYC).", "RPBE single point of a clean slab, with the search for lower states, in the DFT code (108 atoms): 259 s on 16 vCPUs (AMD EPYC).", "RPBE states of a free atom in the DFT code (1 atoms): 76 s on 8 vCPUs (AMD EPYC).", "RPBE points that settle a minimum, and its search for lower states, in the DFT code, 2 runs (109 atoms): 33 to 76 s each on one H100.", "RPBE single points that steer the search in the DFT code, 2 runs (109 atoms): 20 to 21 s each on one H100.", "RPBE points that settle a saddle, and its search for lower states, in the DFT code (109 atoms): 50 s on one H100."]}